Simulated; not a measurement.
{"formula": "Mg2Hf2Ti", "space_group": "I4/mmm", "property": "relaxed structure and formation energy", "method": {"name": "r²SCAN", "program": "dft", "known_error": "On alloys and other crystals with few anions or none in our tests, it missed measured formation enthalpies by 0.05 eV per atom and volumes by 1.5% on average. Its competing phases and elements may have used any of our builds. Put on one zero, their energies agreed within 0.13 meV per atom in nine of ten, but about one magnetic run in fifty ended in another state."}, "notes": ["A learned potential took the relaxation's first steps, and DFT finished it. No distortion of lower symmetry was looked for, except any that an order of spins or orbitals brings, so the crystal may be unstable against one.", "The values with spin–orbit coupling rest on a further run, with no atom moved. All the others leave it out.", "The hull is built from a list of measured and predicted phases of these elements, in the same method. Most of those were relaxed by a learned potential and then loosely by DFT, which in a few left the potential's cell as it was.", "In our tests the cohesive energies of 22 transition metals missed by 0.4 eV per atom on average, and a compound carries its elements' errors in proportion.", "The states at the Fermi level are averaged over about 0.1 eV.", "The formation energy is relative to hcp Mg, hcp Hf and ω-Ti (lower in r²SCAN than its usual form).", "Our list of phases has no other structure of this formula, so none was compared."], "values": {"formation_energy_eV_per_atom": 0.024, "energy_above_hull_meV_per_atom": 33, "cohesive_energy_eV_per_atom": 4.14, "band_gap_eV": 0.0, "states_at_fermi_level_per_eV_per_atom": 0.65, "unenhanced_sommerfeld_coefficient_mJ_per_K2_per_mol_of_atoms": 1.53, "density_g_per_cm3": 7.09, "volume_Å3_per_atom": 21.24, "magnetic_order": "none", "formation_energy_with_spin_orbit_eV_per_atom": 0.024, "band_gap_with_spin_orbit_eV": 0.0, "states_at_fermi_level_with_spin_orbit_per_eV_per_atom": 0.61, "dimensions_of_bonding": 3, "is_polar": false, "nearest_neighbours_Å": {"Hf–Ti": 2.98, "Mg–Mg": 3.02}, "neighbours": {"Mg": "8 Mg (4 at 3.02 and 4 at 3.27 Å) and 4 Hf at 3.29 Å [cuboctahedron]", "Hf": "4 Ti at 2.98 Å, 4 Hf at 3.02 Å and 4 Mg at 3.29 Å [cuboctahedron]", "Ti": "8 Hf at 2.98 Å and 4 Ti at 3.02 Å [cuboctahedron]"}, "lowest_mixture_of_other_formulas": [{"formula": "MgHf", "space_group": "P4/nmm", "share_of_atoms": 0.6, "formation_energy_eV_per_atom": -0.007, "structure_is_from": "Alexandria"}, {"formula": "HfTi2", "space_group": "P6/mmm", "share_of_atoms": 0.3, "formation_energy_eV_per_atom": -0.017, "structure_is_from": "OQMD"}, {"formula": "Mg", "share_of_atoms": 0.1}], "energy_above_that_mixture_meV_per_atom": 33}, "structure": {"cell": {"a": 3.022, "c": 23.249}, "sites": [["Mg", "4e", 0, 0, 0.1969], ["Hf", "4e", 0, 0, 0.4106], ["Ti", "2a", 0, 0, 0]], "relaxed_in": "r²SCAN", "before_relaxation": {"source": "a calculated one from the Alexandria database", "space_group": "I4/mmm", "cell": {"a": 3.037, "c": 23.13}, "sites": [["Mg", "4e", 0, 0, 0.1968], ["Hf", "4e", 0, 0, 0.4106], ["Ti", "2a", 0, 0, 0]]}}, "notes_on_the_results": {"notes": ["No lower state came from starting with parallel or opposed spins."]}, "run_times": {"relaxation_and_ground_state": ["The learned potential PET-MAD, first guess at the structure, which DFT may not use (5 atoms): 7 s on 4 vCPUs (AMD EPYC).", "r²SCAN single point, 16 runs: from 5 s (5 atoms, 288 k-points, light settings) to 23 s (10 atoms, 144 k-points, spin-polarised, light settings) on 4 vCPUs (Intel Xeon), summing to 3.3 min.", "r²SCAN single point (10 atoms, 196 k-points, spin-polarised, light settings): 12 s on 16 vCPUs (Intel Xeon).", "r²SCAN relaxation (5 atoms, 400 k-points, 7 steps): 19 s on 4 vCPUs (Intel Xeon).", "r²SCAN single point with band energies (5 atoms, 400 k-points, bands at 198 k-points): 14 s on 4 vCPUs (Intel Xeon).", "r²SCAN single point with density of states (5 atoms, 200 k-points, 1,600-point k-mesh for the density of states): 10 s on 4 vCPUs (Intel Xeon).", "r²SCAN+SOC single point with density of states (5 atoms, 200 k-points, 1,600-point k-mesh for the density of states): 12 s on 16 vCPUs (Intel Xeon).", "Together these used 23 vCPU-minutes."]}}